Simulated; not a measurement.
{"defect": "a vacancy of O", "passivant": "S", "place": "0.7 Å into the monoclinic HfO₂ from interface 1, monoclinic HfO₂(001) under amorphous SiO₂", "stack": "monoclinic HfO₂(001) on amorphous SiO₂", "series": ["the passivants of one O vacancy (at O191, a vacancy of O) in a stack of monoclinic HfO₂(001) on amorphous SiO₂, by the passivant"], "model": "The clean cell has 267 atoms and is 11.5 × 11.6 Å in the plane. It repeats 13 Å of monoclinic HfO₂ and 14 Å of amorphous SiO₂, with no vacuum. The periodic stack has 13 Å of monoclinic HfO₂(001), at its own lattice, and 14 Å of amorphous SiO₂, with two abrupt interfaces and no hydrogen. The glass was melted and quenched between the crystal's faces, with springs to keep the crystal whole, on the learned potential NEP89, and then annealed on the learned potential PET-MAD, while a restraint kept the layers from polarising along the normal. This one was chosen from 8 that r²SCAN relaxed, by their energies, gaps, built-in fields and odd coordinations. r²SCAN aged it by keeping whichever of 377 local disturbances lowered it, and relaxed its atoms and its period. It is one model of many possible local structures.", "method": "Plane-wave PAW DFT in our DFT code, with waves that fade out about a cutoff of 510 eV and end at 561, the one k-point (¼, ¼, ¼) and 0.01 eV of Gaussian smearing. The meta-GGA r²SCAN and the screened hybrid HSE06 each relaxed all the atoms, at a fixed lattice. The learned potential PET-MAD, which knows no charge, relaxed 34 starts of the bare defect and 44 with the passivant, and proposed their forms. Rough neutral single points, and then the relaxed states' orbitals, suggested which charges could be stable with the Fermi level between about -0.5 and 6.9 eV on HSE06's scale below. No charge past ±4 was tried, nor past ±2 in a cell that differs from the clean one only by an O atom or an added H. This case is an exception, as its search went on to +6. r²SCAN relaxed the likeliest forms, and any that were built by rule, with the charge +2, +1 or 0 when bare and +6, +5, +4, +3, +2, +1, 0 or −2 with the passivant. In each charge that the bare defect or the passivated one held, it also relaxed any new form among the lowest two that another learned potential found from those forms and 32 or more distortions. For the bare and the passivated defect that search had two rounds, whose starts and forms are counted together, repeats included. The second had more and other distortions, and handed up to twice as many forms to r²SCAN. At the last, a form with another O on the guest's site also counted if the guest was near that site and bonded to that O, or about as near as in the form that it replaced. HSE06 relaxed the lowest of them, and further starts. Each charge's lowest state was then solved again with a free spin and a search for lower electronic states. A charge counts only if it stays at the defect, and its periodic images are removed by this study's own solution of Komsa and Pasquarello's model for layered dielectrics. The single points are only of the charges that HSE06 holds. So small a cell can't show a shallow level. A layer's band edges are calculated apart, in the same functional on a k-mesh, and lined up by the potential at its inner atoms. They are the bulk material's, and lack a thin layer's confinement, though a monolayer's are those of the lone sheet. A crystal's have r²SCAN's shift from spin–orbit coupling, which nothing else has, and a glass's lie in the tails of its bands. No energy has vibrations or temperature.", "known_errors": "Against 10 measured activation energies of H₂'s reaction with dangling bonds and of the H's loss, with zero-point terms, HSE06 was 0.35 eV off on average (16% of their size). That missed our marks, but beat predicting no change between like cases. The others' mean misses were: HISS 0.36 eV (17%), r²SCAN 0.39 eV (18%). At the Si and Ge of a channel, its barriers counted from H₂ in the gas were on average 0.33 eV too low (21%), and its energies to free an H atom 0.48 eV too high (18%). Some of the measured barriers count from H₂ dissolved in the oxide, which could move that first error by 0.1 eV (6%) either way. Those are all in Si, SiGe, SiC or SiO₂, and no other material's, passivant's or step's energy was checked. r²SCAN's anharmonic X–H stretches were on average 2.6% from 12 measured ones, some of them on free surfaces. That failed our check, as it did no better between like cases than predicting no change. Against 10 measured levels of dangling bonds at Si and SiC under SiO₂, HSE06 was 0.58 eV off on average (28% of the gap). That failed our check, as it did no better between like cases than predicting no change. On Si its +1/0 levels were on average 0.31 eV too low (28%), and its 0/−1 levels 0.13 eV too high (12%). On SiC those of a C adatom over a second-layer C, which may not be the measured centre, were 2.01 eV too high (62%). Against 46 measured levels of main-group defects in bulk crystals, placed in the middle of such stacks' channels, HSE06 gave a value for 43, and was 0.13 eV off on average (7% of the gap). That missed our marks, but beat predicting no change between like cases. Against 24 measured levels of transition metals placed likewise, HSE06 was 0.18 eV off on average (13% of the gap). That passed our check. Against 9 measured levels in insulators, which are less surely assigned, HSE06 gave a value for 7, and was 0.54 eV off on average (8% of the insulator's calculated gap), mostly too low. That missed our marks, but beat predicting no change between like cases. Against 36 measured valence offsets at insulators, HSE06 was 0.73 eV off on average (36% of their size), mostly too low. That missed our marks, but beat predicting no change between like cases. HSE06's isotropic hyperfine couplings were a median of 22% from 9 measured ones. That missed our marks, but beat predicting no change between like cases. This stack's HSE06 barrier for holes from monoclinic HfO₂ into amorphous SiO₂, as a mean over its interfaces, is 0.44 eV (43%) under the median of 2 laboratories' measurements. A 4×4 k-mesh moved r²SCAN's formation energies of seven defects by up to 0.03 eV (about 1%) in a stack on Si that is 12 Å wide, and a Si vacancy's by 0.18 eV (about 5%) in one of 11 Å. The search for forms had one round unless the method says two, and it can miss a lower one, above all in a glass. After one round, a harder search put some charge over 0.1 eV lower in r²SCAN in 18 of 70 random defects, by 0.55 eV on average (19% of those formation energies) and up to 1.3. After two, a third round did so in 8 of 50 others, by 0.47 eV on average (23% of those formation energies) and up to 1.0. A state with fewer than two unpaired electrons had our DFT code's light search for lower electronic states, and its standard one lowered none of 180 such states. In 139 defects, VASP's r²SCAN levels on the same structures differed by 0.02 eV on average (0.8% of the first layer's HSE06 gap). In 73 cases drawn at random, a wider search from another seed found a passivated form over 0.1 eV lower in r²SCAN for 21, by up to 3.44 eV (74% of its binding energy). In 69 cases, VASP's r²SCAN binding energy on the same structures differed by 0.03 eV on average (0.5%).", "notes": ["In HSE06's charge +6 the passivant has left the vacancy's neighbours, and bonds only to O124, O106 and O146. The vacancy has itself moved or spread, so that charge's energies and levels include a rearrangement, which the bare defect's may lack. ", "With the passivant: In HSE06 these atoms have left their sites in the clean stack, by up to 3.1 Å: in charge +6, Hf49, O124 and O249; in charge +5, Hf49 and O249; in charge +4, O124 and O249; in charge +3, Hf49; in charge +1 and 0, O149 and O197. The energies and levels of such a charge include that rearrangement."], "conventions": "Edges, levels and orbitals count from each functional's own valence edge of monoclinic HfO₂, where that layer comes nearest to the bare defect. A built-in field makes that edge vary with depth, which moves any energy that changes the charge. A binding energy is what it takes to remove the passivant, and a reaction energy is negative where passivation gives energy off. A solid element has its r²SCAN structure, a dense k-mesh, and no spin unless it's Cr, Mn, Fe, Co or Ni. An energy at an edge or at mid-gap has the Fermi level there in monoclinic HfO₂, and each defect in its lowest held charge. Atoms keep their numbers in the clean stack, added ones follow those, and z runs across the layers. Each near atom is at its periodic image nearest the defect, so a bond may cross the cell's edge. An IAO charge is an atom's charge in our DFT code's intrinsic atomic orbitals.", "band_edges_eV": {"HSE06": {"monoclinic HfO₂": {"valence": 0.0, "conduction": 5.68}, "amorphous SiO₂": {"valence": -0.54, "conduction": 6.93}}, "HISS": {"monoclinic HfO₂": {"valence": 0.0, "conduction": 6.51}, "amorphous SiO₂": {"valence": -0.62, "conduction": 7.92}}, "TASK": {"monoclinic HfO₂": {"valence": 0.0, "conduction": 5.51}, "amorphous SiO₂": {"valence": -0.47, "conduction": 8.02}}, "r²SCAN": {"monoclinic HfO₂": {"valence": 0.0, "conduction": 4.58}, "amorphous SiO₂": {"valence": -0.45, "conduction": 5.91}}, "G₀W₀ from HSE06, in the bulk crystal, on HSE06's scale, with no like correction to the defect's levels": {"known_error": "G₀W₀'s edges aren't shown to be better than the hybrids'. It has no vertex terms or vibrations, its gap of Si is 1.41 eV, or 26% over the 1.12 measured at room temperature, and a start from r²SCAN made seven crystals' gaps 6 to 15% narrower.", "monoclinic HfO₂": {"valence": -0.84, "conduction": 5.76}}}, "binding_energy_eV": {"against a free S atom": {"with both in charge +2": {"r²SCAN": 1.03}, "with both in charge +1": {"HSE06": 2.03, "HISS": 2.01, "r²SCAN": 2.32}, "with both in charge 0": {"HSE06": 4.85, "HISS": 4.89, "r²SCAN": 5.1}, "at the valence edge": {"HSE06": 6.8, "HISS": 8.73}, "at mid-gap": {"HSE06": 2.1, "HISS": 1.79, "r²SCAN": 2.76}, "at the conduction edge": {"HSE06": 4.85, "HISS": 4.89, "r²SCAN": 5.1}}}, "reaction_energy_at_mid-gap_eV": {"from H₂S, giving off H₂": {"HSE06": 1.17, "HISS": 1.4}}, "effect on the gap of monoclinic HfO₂": {"bare, it has a deep level in the gap; with the passivant, it has a deep level in the gap, but in charge +6 the passivant has left the vacancy, though the search didn't reach charge +8, which may be lower": ["HSE06", "HISS", "TASK", "r²SCAN"]}, "lowest_held_charges_as_the_Fermi_level_rises_through_that_gap": {"bare": {"HSE06": ["+2", "+1", "0"], "HISS": ["+2", "+1", "0"], "TASK": ["+2", "+1", "0"], "r²SCAN": ["+2", "+1", "0"]}, "passivated": {"HSE06": ["+6", "+5", "+4", "+2", "0"], "HISS": ["+6", "+5", "+4", "+2", "0"], "TASK": ["+6", "+5", "+2", "0"], "r²SCAN": ["+6", "+5", "+4", "+2", "0"]}}, "charge_transition_levels_eV": {"bare": {"+2/+1": {"HSE06": 3.91, "HISS": 4.47, "TASK": 3.54, "r²SCAN": 3.13}, "+1/0": {"HSE06": 4.51, "HISS": 5.15, "TASK": 4.19, "r²SCAN": 3.8}}, "passivated": {"+6/+5": {"HSE06": 0.89, "HISS": 1.33, "TASK": 0.42, "r²SCAN": 0.14}, "+5/+4": {"HSE06": 1.48, "HISS": 1.85, "TASK": 1.38, "r²SCAN": 0.87}, "+4/+3, which are never the lowest together in HSE06": {"HSE06": 2.05, "HISS": 2.68, "TASK": 0.8, "r²SCAN": 1.02}, "+4/+2": {"HSE06": 1.78, "HISS": 2.35, "TASK": 0.89, "r²SCAN": 0.95}, "+3/+2, which are never the lowest together in HSE06": {"HSE06": 1.52, "HISS": 2.02, "TASK": 0.99, "r²SCAN": 0.88}, "+2/+1, which are never the lowest together in HSE06": {"HSE06": 2.74, "HISS": 3.31, "TASK": 2.64, "r²SCAN": 1.84}, "+2/0": {"HSE06": 2.22, "HISS": 2.79, "TASK": 1.78, "r²SCAN": 1.43}, "+1/0, which are never the lowest together in HSE06": {"HSE06": 1.7, "HISS": 2.27, "TASK": 0.92, "r²SCAN": 1.01}}}, "agreement_of_the_functionals": {"spread_of_the_binding_energy_at_mid-gap": "0.97 eV, or 46% of HSE06's binding energy", "all_give_the_reaction_with_the_elements_one_sign": true}, "bare_at_mid-gap_in_HSE06": [{"charge": "+2", "net_spin_moment_mu_B": 0, "atoms": [{"atom": "Hf44", "bonds_angstrom": {"O121": 2.043, "O104": 2.046, "O97": 2.054, "O118": 2.08, "O135": 2.115, "O149": 2.172}, "iao_charge": 1.58, "iao_charge_in_the_clean_stack": 1.54}, {"atom": "Hf49", "bonds_angstrom": {"O124": 1.923, "O141": 2.015, "O114": 2.037, "O108": 2.096, "O244": 2.182}, "iao_charge": 1.6, "iao_charge_in_the_clean_stack": 1.58}], "distances_across_the_defect_angstrom": {"Hf44–Hf49": 4.09}, "largest_move_of_a_host_atom_angstrom": {"within 5 Å": 0.47, "beyond": 0.18}, "localised_orbitals": [{"eV": 4.91, "spin": "both", "filling": 0.0, "share_on_the_near_atoms": 0.74, "largest_shares": {"Hf49": 0.26, "Hf44": 0.17, "O244": 0.06, "O149": 0.05}}], "included_correction_for_periodic_images_eV": 0.22}], "passivated_in_HSE06": [{"charge": "+6", "net_spin_moment_mu_B": 0, "atoms": [{"atom": "S268", "bonds_angstrom": {"O124": 1.477, "O106": 1.48, "O146": 1.726, "Hf49": 3.113}, "bond_angles_degrees": [97.7, 99.3, 103.4, 103.7, 113.2, 135.6], "iao_charge": 1.7}, {"atom": "Hf35", "bonds_angstrom": {"O81": 2.046, "O56": 2.061, "O97": 2.109, "O62": 2.15, "O78": 2.197, "O118": 2.213, "O249": 2.232}, "iao_charge": 1.57, "iao_charge_in_the_clean_stack": 1.54}, {"atom": "O106", "bonds_angstrom": {"S268": 1.48, "Hf45": 2.236}, "bond_angles_degrees": [121.6], "iao_charge": -0.8, "iao_charge_in_the_clean_stack": -0.78}, {"atom": "Hf36", "bonds_angstrom": {"O92": 2.002, "O88": 2.026, "O73": 2.058, "O249": 2.071, "O62": 2.252, "O117": 2.325, "O122": 2.368}, "iao_charge": 1.53, "iao_charge_in_the_clean_stack": 1.55}, {"atom": "Hf37", "bonds_angstrom": {"O89": 1.992, "O72": 2.035, "O105": 2.093, "O93": 2.098, "O67": 2.193, "O116": 2.244}, "iao_charge": 1.58, "iao_charge_in_the_clean_stack": 1.57}, {"atom": "O129", "bonds_angstrom": {"Hf43": 2.029, "Hf47": 2.115, "Hf49": 2.28}, "bond_angles_degrees": [89.3, 99.8, 166.7], "iao_charge": -0.78, "iao_charge_in_the_clean_stack": -0.79}, {"atom": "Hf39", "bonds_angstrom": {"O80": 2.009, "O81": 2.011, "O108": 2.101, "O98": 2.151, "O70": 2.166, "O111": 2.317}, "iao_charge": 1.6, "iao_charge_in_the_clean_stack": 1.58}, {"atom": "O124", "bonds_angstrom": {"S268": 1.477, "Hf44": 2.113}, "bond_angles_degrees": [124.9], "iao_charge": -0.77, "iao_charge_in_the_clean_stack": -0.77}], "new_bonds_angstrom": {"Hf35–O249": 2.23, "Hf36–O249": 2.07, "Hf44–O124": 2.11, "Hf46–O94": 2.11, "Hf49–O129": 2.28, "Hf49–O241": 2.02, "Hf49–S268": 3.11, "O106–S268": 1.48, "O124–S268": 1.48, "O146–S268": 1.73}, "broken_bonds_angstrom": {"Hf35–O106": 3.06, "Hf36–O106": 4.39, "Hf37–O129": 3.06, "Hf39–O124": 5.21, "Hf45–O124": 4.44, "Hf46–O106": 3.58, "Hf49–O124": 3.62, "Hf50–O255": 3.18}, "largest_move_of_a_host_atom_angstrom": {"within 5 Å": 3.16, "beyond": 0.69}, "localised_orbitals": [{"eV": 3.49, "spin": "both", "filling": 0.0, "share_on_the_near_atoms": 0.83, "largest_shares": {"S268": 0.33, "Hf49": 0.14, "O146": 0.11, "O124": 0.05}}, {"eV": 3.94, "spin": "both", "filling": 0.0, "share_on_the_near_atoms": 0.4, "largest_shares": {"Hf49": 0.17, "Hf43": 0.1, "S268": 0.06, "Hf33": 0.05}}], "included_correction_for_periodic_images_eV": 1.65}, {"charge": "+5", "net_spin_moment_mu_B": 1, "atoms": [{"atom": "S268", "bonds_angstrom": {"O124": 1.483, "O106": 1.504, "Hf49": 2.662}, "bond_angles_degrees": [109.0, 113.5, 114.7], "iao_charge": 1.35}, {"atom": "Hf35", "bonds_angstrom": {"O81": 2.047, "O56": 2.067, "O97": 2.083, "O62": 2.15, "O78": 2.194, "O118": 2.221, "O249": 2.263}, "iao_charge": 1.56, "iao_charge_in_the_clean_stack": 1.54}, {"atom": "O106", "bonds_angstrom": {"S268": 1.504, "Hf45": 2.267, "Hf39": 2.65}, "bond_angles_degrees": [88.7, 119.9, 124.1], "iao_charge": -0.77, "iao_charge_in_the_clean_stack": -0.78}, {"atom": "Hf36", "bonds_angstrom": {"O92": 1.993, "O88": 2.043, "O73": 2.07, "O249": 2.127, "O62": 2.249, "O122": 2.287, "O117": 2.312}, "iao_charge": 1.53, "iao_charge_in_the_clean_stack": 1.55}, {"atom": "Hf37", "bonds_angstrom": {"O89": 1.993, "O72": 2.039, "O105": 2.09, "O93": 2.092, "O67": 2.193, "O116": 2.248}, "iao_charge": 1.57, "iao_charge_in_the_clean_stack": 1.57}, {"atom": "O129", "bonds_angstrom": {"Hf43": 2.028, "Hf47": 2.129, "Hf49": 2.271}, "bond_angles_degrees": [89.0, 99.9, 167.5], "iao_charge": -0.78, "iao_charge_in_the_clean_stack": -0.79}, {"atom": "Hf39", "bonds_angstrom": {"O81": 2.024, "O80": 2.033, "O108": 2.116, "O98": 2.143, "O70": 2.194, "O111": 2.343, "O106": 2.65}, "iao_charge": 1.62, "iao_charge_in_the_clean_stack": 1.58}, {"atom": "O124", "bonds_angstrom": {"S268": 1.483, "Hf44": 2.061}, "bond_angles_degrees": [137.9], "iao_charge": -0.73, "iao_charge_in_the_clean_stack": -0.77}], "new_bonds_angstrom": {"Hf35–O249": 2.26, "Hf36–O249": 2.13, "Hf39–O106": 2.65, "Hf44–O124": 2.06, "Hf46–O94": 2.15, "Hf49–O129": 2.27, "Hf49–O241": 2.03, "Hf49–S268": 2.66, "O106–S268": 1.5, "O124–S268": 1.48}, "broken_bonds_angstrom": {"Hf35–O106": 3.05, "Hf36–O106": 4.48, "Hf37–O129": 3.07, "Hf39–O124": 4.83, "Hf45–O124": 4.2, "Hf46–O106": 4.16, "Hf49–O124": 3.55}, "largest_move_of_a_host_atom_angstrom": {"within 5 Å": 2.89, "beyond": 0.41}, "hirshfeld_spins": {"S268": 0.5, "O124": 0.14, "O106": 0.13}, "hyperfine_couplings_MHz": [{"atom": "S268", "isotope": "S-33", "isotropic": 67.3, "principal_values": [-3.3, 2.3, 202.8]}, {"atom": "O124", "isotope": "O-17", "isotropic": -16.7, "principal_values": [-67.0, 7.7, 9.3]}, {"atom": "O106", "isotope": "O-17", "isotropic": -13.4, "principal_values": [-59.9, 9.2, 10.4]}, {"atom": "O146", "isotope": "O-17", "isotropic": -38.1, "principal_values": [-56.0, -29.3, -29.1]}], "localised_orbitals": [{"eV": -0.07, "spin": "up", "filling": 1.0, "share_on_the_near_atoms": 0.91, "largest_shares": {"S268": 0.43, "O124": 0.13, "O106": 0.12, "O146": 0.07}}, {"eV": 2.28, "spin": "down", "filling": 0.0, "share_on_the_near_atoms": 0.93, "largest_shares": {"S268": 0.47, "O124": 0.12, "O106": 0.11}}, {"eV": 4.14, "spin": "up", "filling": 0.0, "share_on_the_near_atoms": 0.41, "largest_shares": {"Hf49": 0.23, "Hf43": 0.11, "Hf33": 0.06, "Hf42": 0.06}}, {"eV": 4.16, "spin": "down", "filling": 0.0, "share_on_the_near_atoms": 0.4, "largest_shares": {"Hf49": 0.22, "Hf43": 0.11, "Hf33": 0.06, "Hf42": 0.06}}], "included_correction_for_periodic_images_eV": 0.94}, {"charge": "+4", "net_spin_moment_mu_B": 0, "atoms": [{"atom": "S268", "bonds_angstrom": {"O106": 1.539, "O124": 1.568, "Hf45": 2.801}, "bond_angles_degrees": [102.0, 105.5, 121.9], "iao_charge": 0.97}, {"atom": "Hf35", "bonds_angstrom": {"O81": 2.051, "O97": 2.072, "O56": 2.084, "O62": 2.157, "O78": 2.158, "O249": 2.229, "O118": 2.284}, "iao_charge": 1.55, "iao_charge_in_the_clean_stack": 1.54}, {"atom": "O106", "bonds_angstrom": {"S268": 1.539, "Hf44": 1.989}, "bond_angles_degrees": [132.0], "iao_charge": -0.76, "iao_charge_in_the_clean_stack": -0.78}, {"atom": "Hf36", "bonds_angstrom": {"O92": 2.014, "O88": 2.049, "O73": 2.07, "O249": 2.166, "O122": 2.235, "O62": 2.256, "O117": 2.29}, "iao_charge": 1.53, "iao_charge_in_the_clean_stack": 1.55}, {"atom": "Hf39", "bonds_angstrom": {"O81": 2.019, "O80": 2.023, "O108": 2.156, "O98": 2.177, "O70": 2.185, "O111": 2.212}, "iao_charge": 1.6, "iao_charge_in_the_clean_stack": 1.58}, {"atom": "O124", "bonds_angstrom": {"S268": 1.568, "Hf49": 2.052}, "bond_angles_degrees": [88.2], "iao_charge": -0.72, "iao_charge_in_the_clean_stack": -0.77}, {"atom": "Hf44", "bonds_angstrom": {"O121": 1.978, "O106": 1.989, "O97": 2.022, "O118": 2.094, "O104": 2.098, "O135": 2.12}, "iao_charge": 1.55, "iao_charge_in_the_clean_stack": 1.54}, {"atom": "O149", "bonds_angstrom": {"Si161": 1.579, "Hf46": 1.9}, "bond_angles_degrees": [160.4], "iao_charge": -0.8, "iao_charge_in_the_clean_stack": -0.86}], "new_bonds_angstrom": {"Hf35–O249": 2.23, "Hf36–O249": 2.17, "Hf44–O106": 1.99, "Hf45–O146": 2.65, "Hf45–S268": 2.8, "Hf46–O94": 2.21, "Hf49–O241": 2.11, "O106–S268": 1.54, "O124–S268": 1.57}, "broken_bonds_angstrom": {"Hf35–O106": 3.72, "Hf36–O106": 5.52, "Hf39–O124": 4.41, "Hf44–O149": 3.59, "Hf45–O106": 3.84, "Hf45–O124": 3.56, "Hf46–O106": 3.59}, "largest_move_of_a_host_atom_angstrom": {"within 5 Å": 3.61, "beyond": 1.01}, "localised_orbitals": [{"eV": 0.01, "spin": "both", "filling": 1.0, "share_on_the_near_atoms": 0.91, "largest_shares": {"S268": 0.4, "O106": 0.16, "O124": 0.12, "Hf49": 0.06}}], "included_correction_for_periodic_images_eV": 0.67}, {"charge": "+3", "net_spin_moment_mu_B": 1, "atoms": [{"atom": "S268", "bonds_angstrom": {"O124": 1.535, "Hf49": 2.569, "Hf44": 2.661}, "bond_angles_degrees": [87.1, 116.5, 134.2], "iao_charge": 0.56}, {"atom": "Hf39", "bonds_angstrom": {"O80": 2.019, "O81": 2.032, "O98": 2.053, "O108": 2.186, "O70": 2.253, "O111": 2.292}, "iao_charge": 1.62, "iao_charge_in_the_clean_stack": 1.58}, {"atom": "O124", "bonds_angstrom": {"S268": 1.535, "Hf45": 2.318}, "bond_angles_degrees": [132.9], "iao_charge": -0.74, "iao_charge_in_the_clean_stack": -0.77}, {"atom": "Hf49", "bonds_angstrom": {"O141": 1.959, "O241": 2.015, "O244": 2.076, "O108": 2.109, "O114": 2.115, "S268": 2.569}, "iao_charge": 1.45, "iao_charge_in_the_clean_stack": 1.58}, {"atom": "Hf50", "bonds_angstrom": {"O266": 1.937, "O130": 2.034, "O135": 2.099, "O111": 2.102, "O133": 2.133, "O104": 2.228}, "iao_charge": 1.61, "iao_charge_in_the_clean_stack": 1.61}, {"atom": "O255", "bonds_angstrom": {"Si157": 1.602, "Hf45": 2.071}, "bond_angles_degrees": [153.3], "iao_charge": -0.91, "iao_charge_in_the_clean_stack": -0.87}], "new_bonds_angstrom": {"Hf44–S268": 2.66, "Hf49–O241": 2.01, "Hf49–S268": 2.57, "O124–S268": 1.54}, "broken_bonds_angstrom": {"Hf39–O124": 3.21, "Hf49–O124": 3.53, "Hf50–O255": 3.08}, "largest_move_of_a_host_atom_angstrom": {"within 5 Å": 1.39, "beyond": 0.37}, "hirshfeld_spins": {"S268": 0.57, "O124": 0.19}, "hyperfine_couplings_MHz": [{"atom": "S268", "isotope": "S-33", "isotropic": 47.2, "principal_values": [-26.3, -22.7, 190.5]}, {"atom": "O124", "isotope": "O-17", "isotropic": -21.7, "principal_values": [-89.9, 11.5, 13.4]}, {"atom": "O146", "isotope": "O-17", "isotropic": -53.8, "principal_values": [-73.1, -44.2, -44.0]}, {"atom": "O114", "isotope": "O-17", "isotropic": -25.4, "principal_values": [-42.4, -17.0, -16.9]}], "localised_orbitals": [{"eV": -0.65, "spin": "up", "filling": 1.0, "share_on_the_near_atoms": 0.58, "largest_shares": {"S268": 0.24, "O124": 0.19}}, {"eV": -0.46, "spin": "down", "filling": 1.0, "share_on_the_near_atoms": 0.78, "largest_shares": {"S268": 0.33, "O124": 0.25}}, {"eV": 0.14, "spin": "up", "filling": 1.0, "share_on_the_near_atoms": 0.88, "largest_shares": {"S268": 0.47, "O124": 0.18, "O146": 0.09, "O114": 0.08}}, {"eV": 2.6, "spin": "down", "filling": 0.0, "share_on_the_near_atoms": 0.93, "largest_shares": {"S268": 0.53, "O124": 0.16}}], "included_correction_for_periodic_images_eV": 0.42}, {"charge": "+2", "net_spin_moment_mu_B": 0, "atoms": [{"atom": "S268", "bonds_angstrom": {"O124": 1.649, "Hf44": 2.712, "Hf45": 2.967}, "bond_angles_degrees": [84.0, 112.5, 127.0], "iao_charge": 0.16}, {"atom": "Hf45", "bonds_angstrom": {"O249": 1.955, "O255": 2.048, "O138": 2.063, "O117": 2.122, "O98": 2.218, "O106": 2.327, "S268": 2.967}, "iao_charge": 1.53, "iao_charge_in_the_clean_stack": 1.57}, {"atom": "O124", "bonds_angstrom": {"S268": 1.649, "Hf49": 2.086, "Hf39": 2.188}, "bond_angles_degrees": [84.5, 118.0, 147.4], "iao_charge": -0.71, "iao_charge_in_the_clean_stack": -0.77}, {"atom": "Hf50", "bonds_angstrom": {"O266": 1.949, "O130": 2.047, "O135": 2.108, "O111": 2.115, "O133": 2.143, "O104": 2.25}, "iao_charge": 1.61, "iao_charge_in_the_clean_stack": 1.61}, {"atom": "O255", "bonds_angstrom": {"Si157": 1.604, "Hf45": 2.048}, "bond_angles_degrees": [154.5], "iao_charge": -0.9, "iao_charge_in_the_clean_stack": -0.87}], "new_bonds_angstrom": {"Hf44–S268": 2.71, "Hf45–S268": 2.97, "Hf49–O241": 2.3, "O124–S268": 1.65}, "broken_bonds_angstrom": {"Hf45–O124": 3.24, "Hf50–O255": 2.9}, "largest_move_of_a_host_atom_angstrom": {"within 5 Å": 0.88, "beyond": 0.32}, "localised_orbitals": [{"eV": -0.2, "spin": "both", "filling": 1.0, "share_on_the_near_atoms": 0.72, "largest_shares": {"S268": 0.34, "O124": 0.13, "O249": 0.09, "Hf49": 0.06}}, {"eV": 0.43, "spin": "both", "filling": 1.0, "share_on_the_near_atoms": 0.89, "largest_shares": {"S268": 0.44, "O124": 0.18, "O146": 0.07}}], "included_correction_for_periodic_images_eV": 0.22}, {"charge": "+1", "net_spin_moment_mu_B": 1, "atoms": [{"atom": "S268", "bonds_angstrom": {"Hf44": 2.459, "Hf49": 2.661, "Hf46": 3.035}, "bond_angles_degrees": [84.1, 104.6, 130.3], "iao_charge": -0.21}, {"atom": "Hf44", "bonds_angstrom": {"O121": 1.96, "O97": 2.019, "O104": 2.031, "O135": 2.112, "O118": 2.156, "S268": 2.459}, "iao_charge": 1.39, "iao_charge_in_the_clean_stack": 1.54}, {"atom": "O149", "bonds_angstrom": {"Si161": 1.619, "Si152": 1.778, "Hf46": 2.289}, "bond_angles_degrees": [92.4, 100.5, 155.4], "iao_charge": -0.86, "iao_charge_in_the_clean_stack": -0.86}, {"atom": "O146", "bonds_angstrom": {"Si184": 1.646, "Si157": 1.873, "Hf45": 2.434, "Hf49": 2.804}, "bond_angles_degrees": [82.9, 88.8, 93.0, 97.6, 132.7, 134.3], "iao_charge": -0.93, "iao_charge_in_the_clean_stack": -0.93}, {"atom": "Si161", "bonds_angstrom": {"O211": 1.573, "O149": 1.619, "O267": 1.621, "O249": 1.655}, "bond_angles_degrees": [97.3, 107.5, 112.1, 112.4, 112.7, 113.7], "iao_charge": 1.79, "iao_charge_in_the_clean_stack": 1.78}], "new_bonds_angstrom": {"Hf44–S268": 2.46, "Hf45–O146": 2.43, "Hf46–S268": 3.03, "Hf49–O146": 2.8, "Hf49–S268": 2.66, "O133–Si171": 1.91, "O146–Si157": 1.87, "O149–Si152": 1.78, "Si161–O249": 1.66}, "broken_bonds_angstrom": {"Hf44–O149": 5.02, "O146–Si161": 3.47}, "largest_move_of_a_host_atom_angstrom": {"within 5 Å": 2.4, "beyond": 1.53}, "hirshfeld_spins": {"S268": 0.65, "O242": 0.14}, "hyperfine_couplings_MHz": [{"atom": "S268", "isotope": "S-33", "isotropic": 44.5, "principal_values": [-30.6, -29.1, 193.3]}, {"atom": "O242", "isotope": "O-17", "isotropic": -79.9, "principal_values": [-128.5, -55.8, -55.5]}, {"atom": "O124", "isotope": "O-17", "isotropic": -18.3, "principal_values": [-32.0, -11.4, -11.3]}, {"atom": "Hf44", "isotope": "Hf-177", "isotropic": -18.3, "principal_values": [-19.7, -18.3, -16.8]}], "localised_orbitals": [{"eV": -0.41, "spin": "up", "filling": 1.0, "share_on_the_near_atoms": 0.45, "largest_shares": {"S268": 0.25, "O249": 0.06, "O146": 0.04}}, {"eV": -0.22, "spin": "down", "filling": 1.0, "share_on_the_near_atoms": 0.53, "largest_shares": {"S268": 0.32, "O249": 0.06, "O204": 0.05}}, {"eV": -0.05, "spin": "up", "filling": 1.0, "share_on_the_near_atoms": 0.84, "largest_shares": {"S268": 0.48, "O242": 0.15, "O124": 0.07}}, {"eV": 2.48, "spin": "down", "filling": 0.0, "share_on_the_near_atoms": 0.95, "largest_shares": {"S268": 0.6, "O242": 0.13}}], "included_correction_for_periodic_images_eV": 0.06}, {"charge": "0", "net_spin_moment_mu_B": 0, "atoms": [{"atom": "S268", "bonds_angstrom": {"Hf44": 2.353, "Hf49": 2.654, "Hf46": 2.777}, "bond_angles_degrees": [88.2, 102.3, 131.1], "iao_charge": -0.54}, {"atom": "Hf44", "bonds_angstrom": {"O121": 1.977, "O97": 2.038, "O104": 2.08, "O135": 2.133, "O118": 2.189, "S268": 2.353}, "iao_charge": 1.35, "iao_charge_in_the_clean_stack": 1.54}, {"atom": "O149", "bonds_angstrom": {"Si161": 1.618, "Si152": 1.769, "Hf46": 2.307}, "bond_angles_degrees": [91.7, 101.3, 154.9], "iao_charge": -0.86, "iao_charge_in_the_clean_stack": -0.86}, {"atom": "O146", "bonds_angstrom": {"Si184": 1.647, "Si157": 1.877, "Hf45": 2.431, "Hf49": 2.724}, "bond_angles_degrees": [85.1, 88.7, 93.0, 97.1, 132.0, 135.0], "iao_charge": -0.92, "iao_charge_in_the_clean_stack": -0.93}, {"atom": "Si161", "bonds_angstrom": {"O211": 1.58, "O149": 1.618, "O267": 1.621, "O249": 1.652}, "bond_angles_degrees": [97.7, 107.1, 110.8, 111.6, 112.2, 116.4], "iao_charge": 1.78, "iao_charge_in_the_clean_stack": 1.78}], "new_bonds_angstrom": {"Hf44–S268": 2.35, "Hf45–O146": 2.43, "Hf46–S268": 2.78, "Hf49–O146": 2.72, "Hf49–S268": 2.65, "O133–Si171": 1.96, "O146–Si157": 1.88, "O149–Si152": 1.77, "Si161–O249": 1.65}, "broken_bonds_angstrom": {"Hf44–O149": 4.95, "O146–Si161": 3.44}, "largest_move_of_a_host_atom_angstrom": {"within 5 Å": 2.36, "beyond": 1.54}, "localised_orbitals": [{"eV": 0.06, "spin": "both", "filling": 1.0, "share_on_the_near_atoms": 0.72, "largest_shares": {"S268": 0.36, "O124": 0.1}}, {"eV": 0.52, "spin": "both", "filling": 1.0, "share_on_the_near_atoms": 0.88, "largest_shares": {"S268": 0.56, "Hf44": 0.09, "O249": 0.09}}, {"eV": 1.16, "spin": "both", "filling": 1.0, "share_on_the_near_atoms": 0.94, "largest_shares": {"S268": 0.62}}], "included_correction_for_periodic_images_eV": 0.0, "near_atoms_angstrom": {"S268": [0.0, 0.0, 0.0], "Hf44": [0.59, 1.78, -1.42], "Hf49": [1.79, -1.85, -0.65], "Hf46": [-2.64, 0.35, -0.79], "O242": [1.38, 0.55, 2.39], "O249": [-2.45, -1.33, 0.52], "O124": [0.13, -2.49, -1.53], "O146": [-0.14, -2.72, 1.06], "O118": [-1.45, 1.43, -2.15], "O267": [-1.24, -0.08, 2.69], "O244": [3.0, -0.56, 0.53], "O97": [0.9, 0.6, -3.05], "Si161": [-2.61, -0.5, 1.93], "Si178": [0.27, -0.2, 3.28], "Si189": [2.8, 0.62, 1.64], "O106": [-2.13, -1.11, -2.27], "O135": [0.72, 3.27, 0.1], "O121": [2.56, 1.86, -1.55], "Hf45": [-1.77, -3.03, -0.72], "O149": [-3.4, 0.79, 1.34], "Si184": [-0.23, -2.96, 2.69], "O104": [0.15, 3.55, -2.43], "Si157": [0.7, -4.39, 0.91], "O211": [-3.6, -1.23, 2.92], "Si152": [-4.83, 1.78, 1.0]}}], "higher_forms_with_the_passivant": {"charge +6": {"HSE06": [{"eV_higher": 0.56, "net_spin_moment_mu_B": 0, "new_bonds_angstrom": {"Hf35–S268": 2.71, "Hf39–O54": 2.09, "Hf39–O106": 2.11, "Hf44–O124": 2.77, "Hf45–O266": 2.26, "Hf46–O211": 2.53, "Hf49–O241": 2.18, "Hf50–O98": 2.2, "O106–S268": 1.5, "O124–S268": 1.49, "O249–S268": 1.54}, "broken_bonds_angstrom": {"Hf35–O106": 3.49, "Hf36–O106": 4.22, "Hf39–O108": 3.02, "Hf39–O124": 4.1, "Hf45–O124": 3.86, "Hf46–O106": 4.4, "Hf47–O105": 3.11, "Hf47–O117": 3.47, "Hf50–O255": 3.27}}], "r²SCAN": [{"eV_higher": 0.74, "net_spin_moment_mu_B": 0, "new_bonds_angstrom": {"Hf35–S268": 2.7, "Hf39–O54": 2.1, "Hf39–O106": 2.1, "Hf44–O124": 2.78, "Hf45–O266": 2.27, "Hf46–O211": 2.52, "Hf49–O241": 2.2, "Hf50–O98": 2.19, "O106–S268": 1.51, "O124–S268": 1.5, "O249–S268": 1.55}, "broken_bonds_angstrom": {"Hf35–O106": 3.47, "Hf36–O106": 4.16, "Hf39–O108": 2.95, "Hf39–O124": 4.08, "Hf45–O124": 3.85, "Hf46–O106": 4.4, "Hf47–O105": 3.08, "Hf47–O117": 3.4, "Hf50–O255": 3.27}}, {"eV_higher": 1.0, "net_spin_moment_mu_B": 0, "new_bonds_angstrom": {"Hf45–S268": 2.63, "Hf49–O241": 2.0, "O81–S268": 1.52, "O124–S268": 1.48, "O255–S268": 1.65}, "broken_bonds_angstrom": {"Hf29–O81": 3.77, "Hf35–O81": 2.86, "Hf39–O124": 4.11, "Hf43–O141": 2.85, "Hf45–O124": 4.03, "Hf50–O255": 3.56}}, {"eV_higher": 1.64, "net_spin_moment_mu_B": 0, "new_bonds_angstrom": {"Hf39–S268": 2.71, "Hf49–O241": 2.01, "O106–S268": 1.5, "O124–S268": 1.48, "O255–S268": 1.67}, "broken_bonds_angstrom": {"Hf36–O106": 3.71, "Hf39–O124": 3.95, "Hf45–O124": 3.95, "Hf50–O255": 3.62}}]}, "charge +5": {"HSE06": [{"eV_higher": 0.59, "net_spin_moment_mu_B": 1, "new_bonds_angstrom": {"Hf35–O249": 2.24, "Hf36–O249": 2.2, "Hf44–O106": 2.04, "Hf46–O94": 2.22, "Hf49–O241": 2.02, "O106–S268": 1.5, "O124–S268": 1.5}, "broken_bonds_angstrom": {"Hf35–O106": 3.99, "Hf36–O106": 5.74, "Hf39–O124": 4.54, "Hf44–O149": 3.77, "Hf45–O106": 4.22, "Hf45–O124": 3.9, "Hf46–O106": 3.56, "Hf50–O255": 3.11}}], "r²SCAN": [{"eV_higher": 1.2, "net_spin_moment_mu_B": 1, "new_bonds_angstrom": {"Hf35–O249": 2.34, "Hf36–O249": 2.13, "Hf39–S268": 3.09, "Hf44–O106": 2.08, "Hf45–S268": 2.63, "Hf46–O94": 2.14, "Hf49–O241": 2.01, "O106–S268": 1.48, "O124–S268": 1.49}, "broken_bonds_angstrom": {"Hf36–O106": 4.7, "Hf39–O124": 4.09, "Hf45–O106": 3.55, "Hf45–O124": 3.67, "Hf46–O106": 3.57}}, {"eV_higher": 2.96, "net_spin_moment_mu_B": 1, "new_bonds_angstrom": {"Hf35–S268": 2.61, "Hf39–O54": 2.11, "Hf39–O106": 2.1, "Hf44–O124": 2.8, "Hf45–O266": 2.27, "Hf46–O211": 2.68, "Hf49–O241": 2.24, "Hf50–O98": 2.17, "O106–S268": 1.52, "O124–S268": 1.52, "O249–S268": 1.55}, "broken_bonds_angstrom": {"Hf35–O106": 3.38, "Hf36–O106": 3.99, "Hf39–O108": 2.91, "Hf39–O124": 4.03, "Hf45–O124": 3.83, "Hf46–O106": 4.3, "Hf47–O105": 3.09, "Hf47–O117": 3.25, "Hf50–O255": 3.24}}, {"eV_higher": 3.54, "net_spin_moment_mu_B": 1, "new_bonds_angstrom": {"Hf39–S268": 2.75, "Hf49–O241": 1.99, "O106–S268": 1.49, "O124–S268": 1.48, "O255–S268": 1.66}, "broken_bonds_angstrom": {"Hf36–O106": 3.78, "Hf39–O124": 3.98, "Hf45–O124": 4.0, "Hf50–O255": 3.6}}]}, "charge +4": {"HSE06": [{"eV_higher": 0.12, "net_spin_moment_mu_B": 0, "new_bonds_angstrom": {"Hf44–O124": 2.55, "Hf45–S268": 2.69, "Hf49–O241": 2.07, "O81–S268": 1.62, "O124–S268": 1.56}, "broken_bonds_angstrom": {"Hf29–O81": 3.24, "Hf39–O124": 3.95, "Hf45–O124": 3.84, "Hf50–O255": 3.09}}], "r²SCAN": [{"eV_higher": 0.05, "net_spin_moment_mu_B": 0, "new_bonds_angstrom": {"Hf35–O249": 2.24, "Hf36–O249": 2.14, "Hf39–O106": 2.32, "Hf44–O124": 1.97, "Hf45–O146": 2.73, "Hf46–O94": 2.15, "Hf49–O129": 2.43, "Hf49–O241": 2.06, "Hf49–S268": 2.53, "O106–S268": 1.6, "O124–S268": 1.55}, "broken_bonds_angstrom": {"Hf35–O106": 3.19, "Hf36–O106": 4.52, "Hf37–O129": 2.98, "Hf39–O124": 4.6, "Hf45–O124": 4.01, "Hf46–O106": 4.44, "Hf49–O124": 3.47}}, {"eV_higher": 0.36, "net_spin_moment_mu_B": 0, "new_bonds_angstrom": {"Hf39–S268": 2.86, "Hf44–O124": 2.72, "Hf49–O241": 2.06, "O124–S268": 1.56, "O255–S268": 1.67}, "broken_bonds_angstrom": {"Hf39–O124": 4.12, "Hf45–O124": 3.85, "Hf50–O255": 3.52}}, {"eV_higher": 0.51, "net_spin_moment_mu_B": 0, "new_bonds_angstrom": {"Hf44–O124": 2.29, "Hf49–O241": 1.98, "Hf49–S268": 2.74, "O124–S268": 1.54, "O146–S268": 1.74}, "broken_bonds_angstrom": {"Hf39–O124": 3.82, "Hf45–O124": 2.98, "Hf49–O124": 3.32, "Hf50–O255": 3.41}}, {"eV_higher": 0.78, "net_spin_moment_mu_B": 0, "new_bonds_angstrom": {"Hf49–O241": 2.11, "O124–S268": 1.59, "O255–S268": 1.69}, "broken_bonds_angstrom": {"Hf45–O124": 3.28, "Hf50–O255": 3.46}}, {"eV_higher": 0.84, "net_spin_moment_mu_B": 0, "new_bonds_angstrom": {"Hf45–O146": 2.53, "Hf46–O94": 2.6, "Hf49–S268": 2.73, "O133–Si171": 1.9, "O149–S268": 1.58, "Si161–O249": 1.62, "Si189–O233": 1.75, "O242–S268": 1.6}, "broken_bonds_angstrom": {"Hf41–O227": 3.39, "O149–Si161": 2.92, "Si189–O242": 2.48}}, {"eV_higher": 5.11, "net_spin_moment_mu_B": 0, "new_bonds_angstrom": {"Hf39–S268": 2.78, "Hf49–O241": 1.99, "O106–S268": 1.49, "O124–S268": 1.48, "O255–S268": 1.66}, "broken_bonds_angstrom": {"Hf36–O106": 3.83, "Hf39–O124": 4.03, "Hf45–O124": 4.03, "Hf50–O255": 3.58}}]}, "charge +3": {"r²SCAN": [{"eV_higher": 0.44, "net_spin_moment_mu_B": 1, "new_bonds_angstrom": {"Hf44–S268": 2.83, "Hf49–O241": 2.14, "O124–S268": 1.59}, "broken_bonds_angstrom": {"Hf45–O124": 3.19, "Hf50–O255": 3.07}}, {"eV_higher": 0.74, "net_spin_moment_mu_B": 1, "new_bonds_angstrom": {"Hf45–O146": 2.56, "Hf46–O94": 2.61, "Hf49–S268": 2.67, "O133–Si171": 1.95, "O149–S268": 1.6, "Si161–O249": 1.62}, "broken_bonds_angstrom": {"Hf41–O227": 3.17, "O149–Si161": 2.88}}, {"eV_higher": 0.96, "net_spin_moment_mu_B": 1, "new_bonds_angstrom": {"Hf44–S268": 2.52, "Hf45–O146": 2.64, "Hf46–O94": 2.83, "Hf49–S268": 2.73, "O133–Si171": 1.96, "O149–S268": 1.6, "Si161–O249": 1.75}, "broken_bonds_angstrom": {"Hf41–O227": 3.26, "Hf44–O149": 3.07}}]}, "charge +2": {"r²SCAN": [{"eV_higher": 0.32, "net_spin_moment_mu_B": 0, "new_bonds_angstrom": {"Hf45–O146": 2.61, "Hf49–S268": 2.5, "O133–Si171": 2.0, "O149–S268": 1.68, "Si161–O249": 1.63}, "broken_bonds_angstrom": {"Hf41–O227": 3.14, "O149–Si161": 2.78}}, {"eV_higher": 0.38, "net_spin_moment_mu_B": 0, "new_bonds_angstrom": {"Hf35–O124": 2.73, "Hf44–O124": 2.64, "Hf44–S268": 2.48, "Hf46–O124": 2.8, "Hf49–O241": 2.08, "Hf49–S268": 2.46, "O124–S268": 1.64}, "broken_bonds_angstrom": {"Hf39–O124": 3.53, "Hf49–O124": 3.59, "Hf50–O255": 3.25}}, {"eV_higher": 0.47, "net_spin_moment_mu_B": 0, "new_bonds_angstrom": {"Hf35–S268": 2.6, "Hf44–S268": 2.58, "Hf49–S268": 2.39, "O124–S268": 1.69}, "broken_bonds_angstrom": {"Hf39–O124": 2.84}}, {"eV_higher": 0.6, "net_spin_moment_mu_B": 0, "new_bonds_angstrom": {"Hf44–S268": 2.45, "Hf49–S268": 2.7, "O149–S268": 1.72}, "broken_bonds_angstrom": {"Hf44–O149": 3.04}}, {"eV_higher": 1.09, "net_spin_moment_mu_B": 0, "new_bonds_angstrom": {"Hf44–S268": 2.56, "Hf45–O146": 2.46, "Hf49–S268": 2.67, "O133–Si171": 1.81, "O146–Si157": 1.88, "O149–Si152": 1.77, "Si161–O249": 1.65, "O242–S268": 1.75}, "broken_bonds_angstrom": {"Hf44–O149": 5.06, "O146–Si161": 3.5}}]}, "charge +1": {"r²SCAN": [{"eV_higher": 0.28, "net_spin_moment_mu_B": 1, "new_bonds_angstrom": {"Hf44–S268": 2.4, "Hf49–S268": 2.49}, "broken_bonds_angstrom": {"Hf44–O149": 3.12}}, {"eV_higher": 0.33, "net_spin_moment_mu_B": 1, "new_bonds_angstrom": {"Hf44–S268": 2.45, "Hf46–S268": 2.92, "Hf49–S268": 2.51}, "broken_bonds_angstrom": {"Hf44–O149": 3.55}}]}, "charge 0": {"r²SCAN": [{"eV_higher": 0.38, "net_spin_moment_mu_B": 0, "new_bonds_angstrom": {"Hf44–S268": 2.33, "Hf45–O146": 2.76, "Hf46–S268": 2.97, "Hf49–O146": 2.58, "Hf49–S268": 2.55, "O133–Si171": 1.91, "O146–Si157": 1.82, "Si161–O249": 1.69}, "broken_bonds_angstrom": {"Hf44–O149": 4.13, "O146–Si161": 3.27}}, {"eV_higher": 0.46, "net_spin_moment_mu_B": 0, "new_bonds_angstrom": {"Hf44–S268": 2.34, "Hf46–S268": 2.98, "Hf49–S268": 2.45}, "broken_bonds_angstrom": {"Hf44–O149": 3.81}}, {"eV_higher": 0.61, "net_spin_moment_mu_B": 0, "new_bonds_angstrom": {"Hf44–S268": 2.34, "Hf45–O146": 2.61, "Hf49–S268": 2.47, "O133–Si171": 1.98, "Si161–O249": 1.82}, "broken_bonds_angstrom": {"Hf44–O149": 3.86}}]}}, "charges_tried_and_not_held_with_the_passivant": {"r²SCAN": {"−2": "an electron lay in the stack's own empty states, wholly or in part"}}, "run_times": ["r²SCAN relaxation in our DFT code, 58 runs (266 to 267 atoms): 122 to 2,818 s each on 16 vCPUs (AMD EPYC, AMD EPYC 9755, Intel Xeon, Intel Xeon 6975P-C).", "search of the defect's forms with the learned potential PET-MAD, 4 runs (266 to 267 atoms): 150 to 441 s each on 16 vCPUs (AMD EPYC).", "r²SCAN single point with a search for lower states in our DFT code, 14 runs (266 to 267 atoms): 174 to 606 s each on 32 vCPUs (AMD EPYC, AMD EPYC 9755, Intel Xeon).", "r²SCAN rough single points on the proposed forms in our DFT code, 5 runs (266 to 267 atoms): 48 to 356 s each on 16 vCPUs (AMD EPYC, Intel Xeon).", "relaxations with a learned potential, and not DFT, 18 runs (266 to 267 atoms): 8 to 17 s each on one shared H100.", "HSE06 relaxation in our DFT code, 8 runs (266 to 267 atoms): 339 to 1,217 s each on 32 vCPUs (AMD EPYC).", "HSE06 single point with a search for lower states in our DFT code, 3 runs (266 to 267 atoms): 61 to 67 s each on one H200.", "HSE06 single point with a search for lower states in our DFT code, 7 runs (266 to 267 atoms): 66 to 118 s each on one H100.", "r²SCAN relaxation in our DFT code, 20 runs (267 atoms): 15 to 53 s each on one H100.", "r²SCAN single point with a search for lower states in our DFT code, 6 runs (267 atoms): 19 to 34 s each on one H100.", "HSE06 relaxation in our DFT code, 6 runs (267 atoms): 25 to 68 s each on one H100.", "HSE06 single point with a search for lower states in our DFT code, 4 runs (267 atoms): 1,115 to 1,948 s each on 32 vCPUs (AMD EPYC).", "HISS single point with a search for lower states in our DFT code, 3 runs (266 to 267 atoms): 87 to 106 s each on one H200.", "HISS single point with a search for lower states in our DFT code, 4 runs (266 to 267 atoms): 79 to 114 s each on one H100.", "TASK single point with a search for lower states in our DFT code, 7 runs (266 to 267 atoms): 181 to 414 s each on 32 vCPUs (AMD EPYC).", "TASK single point with a search for lower states in our DFT code (267 atoms): 20 s on one H200.", "HISS single point with a search for lower states in our DFT code, 4 runs (267 atoms): 1,211 to 4,023 s each on 32 vCPUs (AMD EPYC, Intel Xeon).", "TASK single point with a search for lower states in our DFT code, 3 runs (267 atoms): 19 to 33 s each on one H100."]}